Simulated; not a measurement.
{"step": "Zn(C2H5)2* → Zn(C2H5)* + C2H5*", "covered_by": "Cl*, 6 in the cell, or 6.0 a nm²", "face": "Rh(111)", "about": "Part of a network of reactions for the thermal atomic layer deposition of Rh on itself. The slab was cut from the crystal at rev-vdW-DF2's lattice (a = 3.811 Å), and is 6.6 Å thick, with its lowest 50% of atoms held. In rev-vdW-DF2's tests of this slab with Cl, CO and an adatom, a finer k-mesh than the energies' moved an energy of adsorption by up to 0.01 eV (0.6%), a wider cell (where the site was the same) by 0.04 eV (2.1%), and more held layers by 0.06 eV (3.0%), where the percentages are of those energies' mean size. The clean slab has no moment in rev-vdW-DF2, but r²SCAN+rVV10 has a magnetic state that is 3 meV an atom lower, which isn't used.", "method": "Plane-wave PAW DFT in our DFT code. rev-vdW-DF2 made the structures and vibrations, from starts that learned potentials proposed, and r²SCAN+rVV10, optB88-vdW and RPBE are single points on those structures. optB88-vdW is close kin to rev-vdW-DF2, so their agreement shows little. RPBE has no dispersion, so it binds large fragments too weakly, to the slab and to each other. A star marks what is adsorbed. Energies are electronic, with no zero-point energy unless they say so. PET-MAD ran with D3 dispersion. The slab is Rh64, with its lowest 32 atoms held, in a cell of 1.01 nm² by 27.5 Å, with a dipole correction. Its k-mesh is 2×2 shifted for structures and 3×3 shifted for energies, which are extrapolated from a Gaussian smearing of 0.2 eV. Each energy had a search for lower electronic states. rev-vdW-DF2's also tested for a magnet, and the other methods have spin only where it found one. In a bond or a structure the slab's atoms are marked (s) and the layer's (l), and z is from the slab's highest atom under the layer alone. Atoms count as bonded within 1.22 times the sum of their covalent radii plus 0.1 Å, and hollows of different stacking aren't told apart. Wavenumbers are with the slab held still, so by the reduced mass the stretch of a bond to one of its atoms is too low, by up to about half where that atom is much the lighter. The layer is held still too, so the stretch of a heavy atom's bond to one of its light atoms can be several times too low. The layer's copies are spectators, and whatever the equation names is added to them. Every structure has that same count, which stay whole on the slab but are arranged anew, and its energy is taken against the layer alone, as its own search arranged it, which needn't be the lowest way. What is added can squeeze the spectators into the rest of a small cell, which can cost more than on a wide face at this coverage. Only a metal atom that is added, bare or in a complex, may bond to spectators, and not if one of its ligands is their like. Any other bond to one counts as another species, and so as another step. Whether such a layer would form, or last at a process's temperature, isn't tested here. Each reactant and product is at its lowest found, in a cell of its own with the whole layer. But Zn(C2H5)2* was sought by landing the free molecule, so a lower form may lie behind a barrier. A path may pass through such a form, and the values still count from the given one.", "the_layer_alone_in_rev-vdW-DF2": {"copies_by_their_bonds": {"Cl to 3 Rh": 4, "Cl to 2 Rh": 2}}, "search": "The learned potential PET-MAD began 18 scans and 40 guesses with the bonds half made, tried tops in 32 further arrangements of the spectators, and refined the lowest. DFT tried 2 of its lowest paths, and a lower one may exist. Moves between sites, of the spectators too, are taken to be faster than the step.", "known_errors": ["Against 15 barriers of small molecules on Ru, Rh, Ir and NiAl, derived from measurements (three are those of functionals that match molecular beams, one of them RPBE), the mean absolute error was 0.41 eV (46% of the mean size) in rev-vdW-DF2, 0.50 (55%) in r²SCAN+rVV10, 0.35 (39%) in optB88-vdW and 0.16 (18%) in RPBE. On average rev-vdW-DF2 put the 7 from the gas 0.56 eV (77%) too low, the 5 splittings on the surface 0.29 eV (31%) too low and the 3 recombinations 0.28 eV (22%) too high. In rev-vdW-DF2, 29 differences between them of over 0.2 eV (0.87 on average) were 58% off, and 86% had the right sign. So rev-vdW-DF2 missed our pass mark (0.2 eV and 25%, with differences under 50% off and 85% right in sign). RPBE met it. Trends between faces are barely tested. No measured case had a halogen, a precursor or a large ligand, or was on Mo or a silicide.", "In all 26 whole reactions that were checked against tabulated enthalpies (of metal halides, carbonyls and RuO₄), all four methods put the way from the gaseous precursor to the film too far uphill, by a mean 1.6 to 1.9 eV a molecule (47% to 57% of the mean size). Their spread doesn't show this error, and how it's shared among the steps is unknown.", "That check is of clean faces. Among spectators only two values were checked, water's binding among O on Ru and CO's barrier to burning among O on Rh (with 0.44 of a layer, against the measured 0.5), and the mean absolute error was 0.18 eV (20% of the mean size) in rev-vdW-DF2, 0.33 (37%) in r²SCAN+rVV10, 0.18 (21%) in optB88-vdW and 0.27 (30%) in RPBE. These are too few for a pass.", "A lower arrangement may exist. A fragment that is no step's reactant has seldom had such a start.", "Of 161 random states and tops on covered faces, a search twice as long from another seed found one lower by over 0.1 eV for 29 (18%), by 1.12 eV at most, and only a higher one for 25. It found one for 1 of the 2 that had none.", "In 14 random cases with no spin in the narrower cells, VASP's r²SCAN+rVV10 gave the saddles' heights over their two ends within 0.008 eV of this program's on average (1.0% of their mean size), and 0.04 eV at worst."], "outcome": "The top is a saddle that was converged on DFT's forces, with a negative curvature along its mode. DFT relaxations from its two sides gave the structures before and after it. Those could stop at 0.05 eV/Å, so either may be a shelf and no true minimum.", "top_above_the_reactants_eV": {"covered": {"rev-vdW-DF2": 0.06, "r²SCAN+rVV10": 0.02, "optB88-vdW": 0.08, "RPBE": 0.16, "range": "0.14 eV, of values near zero (0.06 eV without RPBE)"}}, "top_above_the_free_molecule_eV": {"covered": {"rev-vdW-DF2": -0.7, "r²SCAN+rVV10": -0.99, "optB88-vdW": -0.85, "RPBE": 0.66, "range": "1.65 eV, 206% of their mean size (0.29 eV without RPBE)", "signs": "differ, but only by RPBE's"}}, "rates": {"about": "By transition-state theory, at kT/h over the highest in free energy of the top and the two sides, with no tunnelling, diffusion or count of equivalent paths. Where two fragments meet, a constant is per site, and is to be multiplied by both coverages. The adsorbate's atoms vibrate harmonically on a rigid slab, with imaginary modes and those under 50 cm⁻¹ raised to that, which understates the entropy of what is loosely bound. They leave out the layer's own vibrations and the entropy of its arrangements. The products apart have no energy here, so no rise to them is counted.", "°C": [200, 300, 400], "forward": {"rev-vdW-DF2_zero_point_change_to_the_top_eV": -0.03, "rev-vdW-DF2_prefactor_over_the_top_at_300_°C_per_s": "6.0e+12", "log10_rate_constant_per_s": {"rev-vdW-DF2": [12.4, 12.5, 12.6], "r²SCAN+rVV10": [12.9, 12.9, 12.9], "optB88-vdW": [12.2, 12.3, 12.4], "RPBE": [11.3, 11.6, 11.8], "range": [1.6, 1.3, 1.1], "range_without_RPBE": [0.7, 0.6, 0.5]}}, "from_the_gas": {"about": "Of an ideal gas that is trapped at every collision, and then either leaves or takes this step, on 15 sites a nm². It assumes a free way to where the path begins, which may be a ready hole in the layer, so the real chance may be orders of magnitude lower.", "collisions_per_site_and_s_at_10_Pa": [7300.0, 6600.0, 6100.0], "log10_chance_per_collision_if_the_way_in_is_free": {"rev-vdW-DF2": [0.0, 0.0, 0.0], "r²SCAN+rVV10": [0.0, 0.0, 0.0], "optB88-vdW": [0.0, 0.0, 0.0], "RPBE": [-11.5, -10.2, -9.2], "range": [11.5, 10.2, 9.2], "range_without_RPBE": [0.0, 0.0, 0.0]}}}, "in_rev-vdW-DF2": {"apart": {"Zn(C2H5)2*": "no bond to the slab", "C2H5*": "C to 1 Rh"}, "along_the_path": {"before": {"eV_against_the_top_on_the_structures_mesh": -0.07, "parting_Zn1–C9_Å": 1.99, "bonded": "no bond to the slab"}, "top": {"eV_against_the_top_on_the_structures_mesh": 0.0, "parting_Zn1–C9_Å": 2.09, "bonded": "C to 1 Rh; Zn to a spectator's Cl"}, "after": {"eV_against_the_top_on_the_structures_mesh": -0.46, "parting_Zn1–C9_Å": 3.16, "bonded": "C to 1 Rh; Zn to a spectator's Cl (×2)"}}, "at_the_top": {"bonds_to_the_slab_Å": {"C9–Rh(s)": [2.34]}, "own_bonds_Å": {"Zn1–C2": 1.96, "C2–C5": 1.53, "Zn1–C9": 2.09, "C9–C12": 1.52}, "bader_charge_e": 0.36, "bader_charges_e": {"Zn1": 0.79, "C2": -0.25, "C5": 0.04, "C9": -0.39, "C12": 0.04}, "work_function_eV": {"the_layer_alone": 5.45, "with_it": 4.84}, "wavenumbers_cm-1": "229i 36 55 56 76 82 88 108 162 193 197 230 236 262 503 600 627 749 830 911 934 992 998 1015 1125 1140 1212 1299 1364 1367 1406 1417 1440 1444 1446 2839 2920 2921 2945 2963 2973 2978 2985 3008 3013", "to_the_nearest_spectators_Å": ["Zn1–Cl(l) 2.70", "H10–Cl(l) 2.82", "Zn1–Cl(l) 2.89"], "structure_Å": "Zn1 0.00 0.00 3.65; C2 -0.43 1.04 5.26; H3 0.51 1.14 5.82; H4 -1.11 0.42 5.87; C5 -1.04 2.40 4.94; H6 -2.00 2.31 4.41; H7 -0.38 3.02 4.32; H8 -1.23 2.97 5.87; C9 0.55 -1.59 2.40; H10 -0.46 -1.36 1.99; H11 1.42 -0.98 2.11; C12 0.77 -2.85 3.20; H13 0.12 -2.90 4.09; H14 0.57 -3.77 2.62; H15 1.81 -2.91 3.54; Rh(s) 0.48 -1.77 0.06; Cl(l) 1.17 1.83 2.04; Cl(l) -2.34 -3.46 1.91; Cl(l) -2.34 0.48 2.03"}}, "notes": ["On the clean face's lowest proposed path DFT found no saddle, as it only falls towards the products, so there is no top to compare.", "In RPBE the reactant lies above the free molecule at this structure, so barriers and rates from that state mean little there."], "doubts": ["The barrier to getting through the layer from the gas has no estimate here, and may be what limits this step."], "run_times": ["a search for a fragment's layers with the learned potential PET-MAD (80 atoms): 1,320 s on 16 vCPUs (AMD EPYC).", "anneals by molecular dynamics, and relaxations with a learned potential, and not DFT (70 atoms): 82 s on one shared H100.", "relaxations with a learned potential, and not DFT (70 atoms): 1 s on one shared H100.", "rev-vdW-DF2 relaxation of a slab in our DFT code, 4 runs (70 atoms): 43 to 54 s each on 16 vCPUs (AMD EPYC).", "rev-vdW-DF2 single point on a slab in our DFT code, with a search for lower electronic states, 4 runs (70 to 85 atoms): 25 to 513 s each on 16 vCPUs (AMD EPYC).", "a search for a fragment's poses with the learned potential PET-MAD (79 atoms): 1,550 s on 16 vCPUs (AMD EPYC).", "a search for a step's saddles with the learned potential PET-MAD, 2 runs (79 to 85 atoms): 1,590 to 2,222 s each on 16 vCPUs (AMD EPYC, Intel Xeon).", "a search for a fragment's poses among spectators with the learned potential PET-MAD (85 atoms): 716 s on 16 vCPUs (AMD EPYC).", "rev-vdW-DF2 search for a saddle and its ends in our DFT code, with the learned potential PET-MAD choosing the steps (85 atoms): 1,626 s on 16 vCPUs (Intel Xeon).", "r²SCAN+rVV10 single point on a slab in our DFT code, with a search for lower electronic states, 2 runs (70 to 85 atoms): 275 to 453 s each on 16 vCPUs (Intel Xeon).", "optB88-vdW single point on a slab in our DFT code, with a search for lower electronic states, 2 runs (70 to 85 atoms): 36 to 126 s each on 16 vCPUs (AMD EPYC, Intel Xeon).", "RPBE single point on a slab in our DFT code, with a search for lower electronic states, 2 runs (70 to 85 atoms): 42 to 105 s each on 16 vCPUs (AMD EPYC).", "rev-vdW-DF2 force constants of an adsorbate by finite differences in our DFT code, 3 runs (85 atoms): 548 to 1,100 s each on 16 vCPUs (AMD EPYC, Intel Xeon)."]}